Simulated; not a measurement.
{"formula": "Ag6TcCl12", "space_group": "R-3", "property": "altermagnetism and spin splitting", "method": {"name": "r²SCAN+rVV10", "program": "dft", "known_error": "Its classing of a given order agreed with a second analysis for all 137 antiferromagnets in our tests, so it is as sure as the calculated order and structure."}, "notes": ["These values belong to the calculated collinear order, which may well not be the real one, and another order would have others.", "In the calculated order, spins are opposed in all of the Tc–Tc pairs at 7.61 Å and in none at 10.19 Å. The real crystal's pattern can be another.", "The remaining notes are on the crystal's structure and ground state.", "Without a U, r²SCAN+rVV10 can turn an insulating oxide or halide with moments into a metal.", "r²SCAN+rVV10 can give a metal moments that are too large, or that the real one lacks, and can choose the wrong order."], "values": {"is_altermagnet": false, "largest_spin_moment_within_a_sphere_μB": 1.89}, "structure": {"cell": {"a": 11.301, "c": 11.745}, "sites": [["Ag", "18f", 0.0237, 0.2609, 0.6327], ["Tc", "3a", 0, 0, 0], ["Cl", "18f", 0.0112, 0.1993, 0.3808], ["Cl", "18f", 0.023, 0.1798, 0.884]], "relaxed_in": "r²SCAN+rVV10", "starting_structure": "a calculated one from the Alexandria database"}, "ground_state": {"method": "r²SCAN+rVV10", "program": "dft", "energy_above_hull_meV_per_atom": 14, "magnetic_order": "antiferromagnetic"}, "notes_on_the_results": {"notes": ["It isn't an altermagnet, since a translation takes one spin's atoms to the other's, which makes the two spins' bands the same at every k-point. None of the orders that were searched is one."]}}